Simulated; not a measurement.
{"material": "amorphous Si₆₉B₂₀Zn₁₁ oxide", "family": "silicate glasses and oxynitrides", "design": {"base": "Si", "second": "Zn", "second_percent": 11, "third": "B", "third_percent": 20, "fourth": null, "fourth_percent": 0, "nitrogen": 0}, "nominal_atomic_percent": {"B": 7.17, "O": 64.16, "Si": 24.73, "Zn": 3.94}, "method": "One cell of this glass, which learned potentials quenched from the melt and DFT then relaxed. One cell's values scatter about the glass's. Springs kept the hot anions from pairing. So fast a quench leaves more disorder than a real glass has, and the composition may really crystallise or unmix. VASP then calculated the cells in r²SCAN+rVV10 at one k-point, without spin. A cell counts as relaxed if no force is over 0.15 eV/Å. A learned potential proposes how the ions follow a strain or a field, and directions in which it slides are pinned. That can leave one cell's modulus a fifth too high. The moduli are Voigt's averages, an upper bound. Neighbours are counted within 1.32 times the cation's usual distance to its three nearest anions, and their means are over the cations. The mean bond length averages each kind of bond's median. The formation energy is from the elements' crystals and molecules, whose runs had their own cutoff and k-meshes, with no correction. The electrons' responses are plain r²SCAN's. The spectrum is of independent electrons on a finer mesh, with the empty bands raised by HSE06's shift. Tauc's line is fitted where α is 30,000 to 200,000 per cm, and no gap is given where it ends well below the cells' lowest transitions. The index is at 633 nm, from ε∞ in a finite field, with that spectrum's dispersion.", "check_against_measurements": {"summary": "Against measurements on dense films and bulk glasses of oxides and oxynitrides, this method's mean error, and its root-mean-square error in a change, were: density 1% low and 5% (45 cases); Young's modulus 18% low and 21% (29 cases); index 1% high and 3% (34 cases); dielectric constant κ 3% low and 37% (76 cases); Tauc gap 13% low and 23% (31 cases, and 1 with no value). Over amorphous materials of all sorts, they were 1% high and 2% for 50 bond lengths, and 1% high and 13% for 53 coordination numbers. No formation energy or thermal conductivity was compared.", "properties": {"density": {"bar": "met", "least_change_taken_as_resolved": "12%"}, "Young's modulus": {"bar": "missed, with an error in a change of 21% (23% among films), against a bar of 11% and 64% for predicting no change", "least_change_taken_as_resolved": "26%"}, "refractive index": {"bar": "missed, with an error in a change of 4.1% among films, against a bar of 3.5% and 19% for predicting no change", "least_change_taken_as_resolved": "7%"}, "dielectric constant κ": {"bar": "missed, with an error in a change of 37% (45% among films), against a bar of 15% and 90% for predicting no change", "least_change_taken_as_resolved": "57%"}, "Tauc gap": {"bar": "missed, with an error in a change of 23%, against a bar of 9% and 39% for predicting no change", "least_change_taken_as_resolved": "26%"}, "mean bond length": {"bar": "missed, with an error in a change of 2.7% among films, against a bar of 2% and 22% for predicting no change", "least_change_taken_as_resolved": "4%"}, "mean coordination number": {"bar": "missed, with an error in a change of 13% (15% among films), against a bar of 10% and 69% for predicting no change", "least_change_taken_as_resolved": "17%"}}}, "atoms_in_the_cell": {"B": 6, "O": 63, "Si": 25, "Zn": 4}, "density_g_per_cm3": 2.12, "youngs_modulus_gpa": 39.823, "mean_coordination": 3.771, "mean_bond_length_angstrom": 1.62, "formation_energy_ev_per_atom": -2.758, "static_dielectric_constant": 3.945, "refractive_index": 1.438, "tauc_gap_ev": 6.249, "bulk_modulus_gpa": 29.084, "shear_modulus_gpa": 15.656, "electronic_dielectric_constant": 2.046, "hse06_gap_between_levels_at_gamma_ev": 5.171, "failures": [], "structure_from_the_learned_potential": {"cubic_cell_side_angstrom": 11.689, "positions_angstrom": {"B": [[8.41, 9.852, 8.924], [9.285, 10.152, 1.447], [5.307, 1.18, 0.516], [10.754, 4.079, 0.637], [2.141, 7.388, 6.796], [8.674, 2.225, 8.496]], "O": [[11.407, 10.533, 7.66], [2.62, 7.442, 5.498], [1.441, 5.639, 9.636], [9.527, 10.944, 2.605], [7.536, 10.465, 8.078], [0.467, 7.641, 0.723], [10.58, 8.894, 5.867], [1.982, 1.372, 4.833], [6.822, 11.664, 5.793], [4.849, 11.61, 0.74], [10.65, 4.169, 4.391], [9.536, 10.501, 9.412], [5.608, 0.529, 8.088], [10.597, 3.81, 1.943], [8.393, 3.536, 8.402], [0.217, 4.702, 0.201], [8.174, 8.548, 9.256], [2.403, 11.069, 3.119], [4.483, 2.256, 0.189], [10.655, 6.305, 5.763], [10.183, 11.381, 5.215], [9.6, 1.763, 9.418], [11.197, 6.653, 3.175], [5.258, 3.098, 7.887], [9.829, 3.614, 11.408], [8.585, 5.878, 9.465], [2.965, 9.449, 1.397], [1.25, 5.403, 4.68], [10.31, 9.396, 0.907], [6.036, 11.066, 3.251], [3.945, 5.067, 9.037], [0.13, 0.337, 3.3], [0.633, 9.154, 2.778], [6.815, 4.108, 10.464], [2.931, 7.119, 7.863], [11.672, 9.176, 10.203], [2.462, 3.657, 10.955], [6.476, 5.357, 8.166], [3.653, 1.698, 9.493], [9.998, 7.373, 10.845], [5.934, 3.808, 2.138], [0.375, 11.609, 9.883], [6.152, 4.33, 4.675], [4.468, 5.197, 6.487], [0.836, 7.645, 7.06], [0.815, 10.937, 0.803], [8.303, 3.886, 3.264], [0.973, 10.65, 5.402], [6.727, 1.866, 3.906], [4.488, 0.691, 4.753], [8.116, 1.323, 7.642], [2.115, 1.148, 11.498], [3.397, 1.526, 6.978], [11.147, 1.455, 11.621], [3.445, 7.206, 10.456], [9.727, 1.763, 3.554], [2.067, 7.02, 2.804], [6.633, 1.454, 0.642], [3.876, 5.647, 4.008], [10.2, 7.463, 8.124], [3.771, 3.224, 4.912], [8.091, 10.132, 0.895], [0.133, 3.239, 9.744]], "Si": [[10.557, 2.492, 10.476], [0.697, 0.433, 11.385], [9.222, 7.316, 9.414], [1.378, 0.025, 4.258], [10.238, 0.238, 3.658], [1.613, 10.156, 1.959], [0.59, 7.565, 2.376], [4.503, 1.705, 8.143], [3.445, 1.746, 5.394], [10.995, 8.435, 11.504], [1.059, 4.341, 10.527], [6.079, 0.488, 4.442], [11.148, 10.431, 9.259], [3.178, 2.217, 10.934], [6.749, 3.452, 3.434], [4.612, 4.604, 5.003], [7.036, 0.158, 7.398], [7.546, 4.685, 9.201], [11.18, 10.383, 6.058], [9.804, 3.357, 3.276], [2.48, 6.389, 4.262], [5.038, 4.706, 7.913], [2.913, 6.291, 9.271], [10.96, 7.559, 6.72], [11.34, 5.615, 4.477]], "Zn": [[2.985, 8.201, 0.11], [6.511, 3.484, 0.431], [6.96, 11.436, 1.491], [4.304, 10.863, 2.373]]}}, "structure_relaxed_by_dft": {"cubic_cell_side_angstrom": 11.684, "positions_angstrom": {"B": [[8.443, 9.866, 8.952], [9.307, 10.161, 1.402], [5.299, 1.198, 0.563], [10.738, 4.099, 0.615], [2.102, 7.411, 6.752], [8.697, 2.242, 8.484]], "O": [[11.377, 10.579, 7.653], [2.574, 7.443, 5.448], [1.407, 5.611, 9.572], [9.541, 10.932, 2.576], [7.583, 10.497, 8.103], [0.517, 7.65, 0.695], [10.493, 8.915, 5.906], [1.978, 1.343, 4.857], [6.793, 11.67, 5.83], [4.82, 11.636, 0.816], [10.619, 4.169, 4.375], [9.564, 10.505, 9.462], [5.639, 0.541, 8.165], [10.586, 3.835, 1.922], [8.449, 3.568, 8.408], [0.201, 4.73, 0.172], [8.206, 8.557, 9.267], [2.402, 11.041, 3.146], [4.487, 2.279, 0.195], [10.682, 6.319, 5.733], [10.157, 11.4, 5.196], [9.604, 1.749, 9.406], [11.208, 6.626, 3.134], [5.226, 3.094, 7.888], [9.821, 3.608, 11.381], [8.527, 5.891, 9.548], [2.984, 9.448, 1.408], [1.255, 5.366, 4.644], [10.342, 9.398, 0.876], [6.086, 11.044, 3.263], [3.93, 5.082, 9.034], [0.134, 0.333, 3.291], [0.639, 9.127, 2.776], [6.818, 4.001, 10.441], [2.886, 7.087, 7.806], [0.026, 9.177, 10.17], [2.467, 3.69, 10.964], [6.473, 5.334, 8.187], [3.627, 1.706, 9.508], [10.045, 7.361, 10.827], [5.885, 3.782, 2.161], [0.413, 11.617, 9.892], [6.155, 4.298, 4.693], [4.478, 5.204, 6.491], [0.813, 7.742, 7.026], [0.839, 10.931, 0.813], [8.284, 3.88, 3.221], [0.933, 10.614, 5.39], [6.748, 1.856, 3.922], [4.49, 0.685, 4.701], [8.106, 1.37, 7.622], [2.104, 1.191, 11.535], [3.435, 1.441, 6.979], [11.12, 1.427, 11.634], [3.349, 7.246, 10.404], [9.729, 1.766, 3.503], [2.087, 6.995, 2.773], [6.631, 1.459, 0.676], [3.878, 5.613, 4.011], [10.178, 7.389, 8.113], [3.769, 3.204, 4.963], [8.122, 10.162, 0.822], [0.152, 3.196, 9.757]], "Si": [[10.554, 2.466, 10.48], [0.706, 0.439, 11.404], [9.223, 7.297, 9.424], [1.363, 0.006, 4.267], [10.23, 0.24, 3.631], [1.623, 10.139, 1.969], [0.611, 7.544, 2.349], [4.501, 1.689, 8.17], [3.449, 1.71, 5.4], [11.033, 8.439, 11.472], [1.053, 4.34, 10.51], [6.097, 0.477, 4.448], [11.171, 10.452, 9.258], [3.17, 2.243, 10.95], [6.742, 3.432, 3.438], [4.614, 4.583, 5.018], [7.046, 0.177, 7.427], [7.55, 4.664, 9.217], [11.132, 10.393, 6.057], [9.79, 3.361, 3.244], [2.481, 6.364, 4.234], [5.029, 4.704, 7.921], [2.87, 6.295, 9.227], [10.933, 7.567, 6.711], [11.341, 5.601, 4.449]], "Zn": [[2.949, 8.215, 0.101], [6.441, 3.501, 0.439], [6.965, 11.416, 1.483], [4.306, 10.864, 2.455]]}}, "run_times": ["melt and quench on the learned potential PET-MAD-S 1.6 (with VASP's single points, to correct its pressure), 6 runs (98 to 103 atoms): 3,633 to 7,076 s each on 4 vCPUs (AMD EPYC, Intel Xeon).", "r²SCAN+rVV10 relaxation in VASP, 6 runs (98 to 103 atoms): 711 to 5,343 s each on 16 vCPUs (AMD EPYC).", "r²SCAN response to a field in VASP, 4 runs (98 to 103 atoms): 1,157 to 3,457 s each on 16 vCPUs (AMD EPYC).", "r²SCAN+rVV10 force constants in VASP, 4 runs (98 to 103 atoms): 1,461 to 2,132 s each on 16 vCPUs (AMD EPYC, Intel Xeon).", "r²SCAN+rVV10 elastic constants in VASP, 6 runs (98 to 103 atoms): 2,044 to 3,282 s each on 16 vCPUs (AMD EPYC, Intel Xeon).", "HSE06 levels in VASP, 4 runs (98 to 103 atoms): 172 to 299 s each on 16 vCPUs (AMD EPYC).", "r²SCAN optical spectrum in VASP, 4 runs (98 to 103 atoms): 503 to 984 s each on 16 vCPUs (AMD EPYC).", "r²SCAN response to a field in VASP (again, by damped steps, as the Born charges had missed their sum rule), 2 runs (98 to 103 atoms): 2,228 to 3,844 s each on 16 vCPUs (AMD EPYC)."]}